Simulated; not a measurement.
{"formula": "Ag2ZrSeS2", "space_group": "C2/m", "property": "Bader charges", "method": {"name": "r²SCAN, with Bader's analysis of the density", "program": "our DFT code", "known_error": "In our tests on over 100 crystals, our DFT code's and VASP's mean charges of an element differed by 0.01 e in the median, and by about 0.3 e at most, in perchlorates, where our DFT code's match a calculation with all the electrons."}, "notes": ["Sites are numbered by element in the order of the structure's list, and are given only where an element's atoms differ by 0.05 e or more.", "A Bader charge is not an oxidation state: in a salt it's usually smaller, and in an alloy it also counts how the atoms share the space.", "Our own script averages the atoms' charges, and gives any maximum of the density on a bond between two like atoms of a non-metal or metalloid to those atoms.", "The remaining notes are on the crystal's structure and ground state.", "r²SCAN puts Cu's and Ag's filled d levels too high, so such a compound's gap is typically 0.6 to 1.1 eV too narrow, and can close."], "values": {"mean_charges_e": {"Ag": 0.37, "Zr": 2.09, "Se": -0.95, "S": -0.94}, "charges_of_unlike_sites_e": {"S1": -1.02, "S2": -0.86}, "mean_basin_volumes_Å3": {"Ag": 21.1, "Zr": 13.2, "Se": 26.5, "S": 27.9}}, "structure": {"cell": {"a": 19.573, "b": 3.894, "c": 7.227, "beta": 90.34}, "sites": [["Ag", "4i", 0.024, 0, 0.1871], ["Ag", "4i", 0.3045, 0, 0.5083], ["Zr", "4i", 0.3524, 0, 0.9356], ["Se", "4i", 0.2392, 0, 0.1983], ["S", "4i", 0.1029, 0, 0.8711], ["S", "4i", 0.4197, 0, 0.654]], "relaxed_in": "r²SCAN", "starting_structure": "a calculated one from the Open Quantum Materials Database"}, "ground_state": {"method": "r²SCAN", "program": "our DFT code", "energy_above_hull_meV_per_atom": 78, "magnetic_order": "none"}, "run_times": {"this_property": ["Our DFT code, r²SCAN single point with Bader charges (12 atoms, 144 k-points): 24 s on 4 vCPUs (AMD EPYC)."]}}